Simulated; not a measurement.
{"formula": "Sr2NF", "space_group": "Fd-3m", "property": "surface energy and band edges", "of": {"face": "(3 1 1)", "terminations": ["N (out of N3F), with 2 Sr (out of 3 Sr) at 0.89 Å, NF2 (out of NF3) at 1.60 Å and 3 Sr at 2.34 Å beneath it as cut", "F (out of NF3), with Sr (out of 3 Sr) at 0.77 Å, Sr at 0.95 Å, N2F (out of N3F) at 1.61 Å and Sr at 2.26 Å beneath it as cut"]}, "method": {"name": "r²SCAN on a slab", "program": "dft"}, "notes": ["Those differ slightly, which adds to the error of any difference between the runs, and can by itself fail a check.", "The cut isn't flat, but goes round some atoms.", "The cut breaks 13.8 Sr–F (2.76 Å) and 7.5 Sr–N (2.57 Å) bonds per nm², for the two new faces together.", "The slab's two sides differ, so its energy and stress are their means, and any pair of numbers is in the order of the terminations.", "The slab is bare and stoichiometric. A learned potential (PET-OMat) chose its cut.", "The remaining notes are on the crystal's structure and ground state.", "The gap in r²SCAN is typically 20 to 30% too narrow, by our tests."], "caution": "Some of these results are doubtful; see the notes after them.", "values": {"mean_surface_energy_J_per_m2": null, "ionisation_energy_eV": null, "electron_affinity_eV": null}, "structure": {"origin_choice": 2, "cell": {"a": 10.644}, "sites": [["Sr", "32e", 0.2411, 0.2411, 0.2411], ["N", "16c", 0, 0, 0], ["F", "16d", 0.5, 0.5, 0.5]], "relaxed_in": "r²SCAN", "starting_structure": "a calculated one from the Open Quantum Materials Database", "slab": {"atoms": 96, "thickness_A": 19.3, "surface_cell": {"a": 7.53, "b": 13.04, "gamma": 106.8}}}, "ground_state": {"method": "r²SCAN", "program": "dft", "energy_above_hull_meV_per_atom": 0, "magnetic_order": "none"}, "notes_on_the_results": {"notes": ["As cut, the slab has an electric field inside, from a polar cut or from charge that passes between its sides, and it wasn't relaxed. Another termination of this face needn't have one. Such a field tilts a slab's levels, and makes its energy depend on its thickness. So its figures are unreliable, and none is given as a value."], "on_the_method": {"known_error": "None applies, since it gives no value."}}, "run_times": {"this_property": ["The learned potential PET-OMat, first guess at the structure, which DFT may not use (16 atoms): 10 s on 4 vCPUs (AMD EPYC).", "The learned potential PET-OMat, screening and relaxations of candidate slabs, 4 runs (at most 128 atoms): from 45 s to 2.2 min (both of those: 1 face) on 16 vCPUs, summing to 6.6 min.", "r²SCAN relaxation in a fixed cell, 6 runs (cell with vacuum): from 15 s (32 atoms, 9 k-points, 4 steps) to 3.5 min (128 atoms, 9 k-points, 4 steps) on 16 vCPUs (AMD EPYC), summing to 9.3 min.", "r²SCAN single point, 9 runs: from 12 s (16 atoms, 45 k-points) to 44 s (48 atoms, 9 k-points, cell with vacuum) on 4 vCPUs (AMD EPYC), summing to 3.3 min.", "r²SCAN single point, 15 runs: from 32 s (80 atoms, 4 k-points, cell with vacuum) to 13 min (96 atoms, 40 k-points, cell with vacuum) on 16 vCPUs (AMD EPYC), summing to 40 min.", "r²SCAN single point (192 atoms, 20 k-points, cell with vacuum): 14 min on 32 vCPUs (AMD EPYC).", "r²SCAN single point with band energies, 3 runs (9 k-points, bands at 10 k-points, cell with vacuum): from 26 s (48 atoms) to 5.7 min (128 atoms) on 16 vCPUs (AMD EPYC), summing to 11 min.", "r²SCAN single point with band energies (16 atoms, 3×3×3 k-mesh, bands at 1 k-point): 7 s on 4 vCPUs (AMD EPYC).", "HSE06 single point with band energies (16 atoms, 3×3×3 k-mesh, bands at 2 k-points): 25 s on 16 vCPUs (AMD EPYC).", "HSE06 single point (32 atoms, 4 k-points, cell with vacuum): 4.1 min on 16 vCPUs (AMD EPYC).", "HSE06 single point, 2 runs (80 atoms, 4 k-points, cell with vacuum): 94 min to 1.7 h each on 32 vCPUs (AMD EPYC).", "r²SCAN single point, 2 runs (96 atoms, cell with vacuum): 5.8 min (6 k-points) and 45 min (40 k-points) on 16 vCPUs (AMD EPYC).", "Together these used 144 vCPU-hours.", "These runs were for 7 cuts of its faces together."]}}